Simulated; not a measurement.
{"material": "amorphous Si₃₀Ge₁₈Te₃₆Se₁₆", "nominal_atomic_percent": {"Ge": 18.0, "Se": 16.0, "Si": 30.0, "Te": 36.0}, "how_its_cells_were_made": "A learned potential (a NEP) cooled 6 melts of about 100 atoms (starting temperature 1200 K) at 0.7 K/ps, under 0.3 GPa, and another, PET-MAD, annealed them. VASP, in r²SCAN+rVV10 without spin, then relaxed each glass's atoms and volume at 0 K. The melts were cooled under a load, which was chosen to bring six trial glasses near their measured densities. So fast a quench leaves more disorder than a real glass has, and the composition may really crystallise or unmix.", "cell": "Number 4 of 6. One cell's values scatter about the glass's.", "atoms_in_the_cell": {"Ge": 18, "Se": 16, "Si": 30, "Te": 36}, "structure": {"method": "A learned potential's quench, last relaxed in r²SCAN+rVV10 by our DFT code.", "cubic_cell_side_angstrom": 14.628, "positions_angstrom": {"Ge": [[5.36, 0.72, 6.2], [3.35, 14.13, 0.67], [10.4, 5.47, 6.35], [6.23, 12.96, 5.9], [12.37, 10.7, 6.92], [13.62, 13.14, 10.01], [0.22, 10.81, 7.33], [10.51, 13.81, 2.68], [10.7, 6.97, 4.27], [12.41, 0.09, 6.34], [9.93, 0.73, 9.73], [5.88, 7.8, 12.68], [3.8, 10.59, 8.42], [2.81, 9.39, 4.27], [6.45, 4.33, 12.89], [13.92, 14.08, 0.1], [7.84, 6.23, 1.09], [11.16, 7.16, 8.1]], "Se": [[2.86, 3.22, 0.07], [1.1, 1.72, 10.57], [8.39, 3.05, 5.04], [1.51, 7.29, 1.4], [11.69, 5.01, 12.73], [9.87, 6.57, 10.01], [10.73, 8.8, 14.5], [13.78, 2.77, 14.58], [7.23, 10.31, 0.73], [1.39, 4.64, 8.04], [8.63, 9.55, 6.89], [0.7, 4.03, 3.23], [13.45, 7.24, 8.8], [0.67, 5.31, 11.78], [4.09, 6.56, 13.64], [2.16, 9.75, 12.85]], "Si": [[10.61, 9.46, 8.11], [5.79, 10.04, 9.69], [4.55, 3.49, 1.67], [5.06, 1.62, 2.98], [5.79, 10.03, 13.58], [13.68, 3.9, 12.57], [5.52, 2.6, 9.76], [11.55, 10.76, 0.87], [11.44, 10.18, 3.16], [12.49, 3.64, 9.21], [9.4, 2.96, 3.0], [0.8, 13.02, 8.28], [1.99, 5.96, 3.22], [6.13, 2.57, 4.83], [7.89, 2.52, 12.35], [7.8, 10.72, 8.68], [6.72, 0.37, 1.92], [3.64, 7.89, 0.82], [1.01, 2.75, 1.34], [3.66, 10.08, 14.61], [0.62, 11.39, 13.19], [4.2, 5.26, 3.18], [6.59, 4.0, 0.64], [8.73, 8.58, 1.06], [9.2, 2.93, 10.51], [13.57, 2.36, 10.84], [8.01, 2.23, 1.28], [10.84, 4.61, 10.6], [1.69, 3.92, 10.21], [13.79, 5.15, 7.98]], "Te": [[11.08, 2.16, 7.72], [9.58, 1.68, 14.03], [4.71, 4.57, 5.53], [3.14, 11.67, 1.82], [14.16, 11.21, 0.92], [10.26, 5.27, 2.1], [5.36, 7.48, 2.66], [13.39, 11.0, 11.52], [1.63, 13.71, 13.09], [6.21, 0.84, 11.42], [3.89, 1.89, 8.04], [1.72, 7.14, 5.42], [1.7, 9.09, 8.65], [0.91, 11.17, 4.85], [12.15, 0.38, 11.47], [11.53, 1.65, 3.02], [0.58, 0.42, 2.3], [11.69, 12.21, 4.61], [7.4, 13.18, 8.27], [4.78, 10.22, 6.04], [8.0, 13.58, 3.6], [12.97, 8.33, 3.99], [0.36, 0.43, 6.92], [6.15, 11.6, 11.67], [11.63, 12.89, 8.29], [4.04, 4.22, 11.08], [5.55, 7.59, 10.13], [12.9, 4.87, 5.62], [3.21, 13.07, 8.97], [6.0, 13.76, 14.52], [7.53, 3.73, 8.74], [10.39, 12.86, 0.13], [3.38, 0.44, 4.42], [8.15, 6.43, 13.02], [9.09, 9.19, 3.52], [9.65, 10.3, 10.34]]}}, "density": {"method": "The volume that VASP's r²SCAN+rVV10 gave after the learned potential's quench.", "known_error": "It was about 4% under the measured density in 32 chalcogenide glasses and films.", "g_per_cm3": 4.25}, "thermal_conductivity": {"method": "Calculated by the harmonic theory of Allen and Feldman, in r²SCAN+rVV10 without spin, by our plane-wave PAW DFT code. That relaxed the cell's atoms again at its volume, to 0.003 eV/Å, and found its force constants by perturbation theory, at 300 eV and Γ. They were interpolated to 4×4×4 wavevectors. The long-ranged forces of the Born charges are left out in this cell, where the filled and empty levels at that k-point, which may be a defect's, lie within 0.5 eV, and the levels there are smeared by 0.05 eV. A mode's diffusivity sums its couplings to the others by the heat flux, and we gave that sum's delta function a Gaussian's standard deviation of 0.44 meV, which is four spacings of the lower half of the modes. The modes have Bose–Einstein statistics, and the structure is frozen at every temperature. Anharmonicity, the long free paths of sound waves, any electrons' heat and a film's interfaces are left out.", "known_error": "It usually reads low, and it failed its check on changes. For about 35 chalcogenide glasses and films at room temperature, it gave a median of about 0.75 of the measured value, and 0.6 to 1.15 for eight in ten. Most bulk selenides read about 0.7, as did Ge₂Sb₂Te₅, the best-measured film, while one laboratory's films and two Te-rich glasses mostly read high. It followed the changes among bulk Ge–Ga–Se glasses, but among like tellurides it did worse than assuming none. Other temperatures are unchecked, and many such glasses soften or crystallise below 600 K.", "at_300_k_w_per_m_k": 0.14, "along_x_y_and_z_at_300_k_w_per_m_k": [0.159, 0.134, 0.128], "by_temperature_w_per_m_k": {"100 K": 0.128, "150 K": 0.135, "200 K": 0.138, "250 K": 0.139, "300 K": 0.14, "400 K": 0.141, "500 K": 0.142, "600 K": 0.142}}, "run_times": ["r²SCAN+rVV10 relaxation, perturbation theory and Allen–Feldman sums in our DFT code (100 atoms): 864 s on 16 vCPUs (AMD EPYC)."]}